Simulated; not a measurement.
{"property": "migration barrier of a dopant or an impurity", "host": "SnO2", "host_structure": "rutile", "guest": "Cu", "defect": "interstitial Cu", "charge": 1, "unpaired_electrons": 0, "choice_of_charge": "A rough first look in r²SCAN tried the charges +2, +1 and 0, and set aside 0, for which it had no lowest form that held its carriers. This one was taken as the lowest of the rest over part of the gap. It needn't be the stable one at a given Fermi level.", "definition": "The highest point of the lowest path that was found on which the guest can travel without end in at least one direction, counted from the defect's lowest form (a form is a relaxed local minimum), at a fixed charge and spin. As for diffusion in equilibrium, the path needn't pass through that form, though a guest that starts there has to get out of it first. The guest may take a host atom's site while that atom stays beside it (within 3.3 Å for the lowest form, unless the path has a lower one, and about 4.7 Å on the way, or 0.3 Å more in the larger cell). It leaves out the energy to form the defect, and any trapping at others.", "method": "Plane-wave PAW DFT in our DFT code, on the host's r²SCAN lattice, with the supercell fixed and all atoms free. Forms were relaxed from many starts and joined by climbing-image elastic bands, in r²SCAN at 420 eV, in 72 sites with one mean-value k-point. The search then went on from its low forms and hops in 270 sites with one mean-value k-point. In all it took 50 relaxations and 37 bands in r²SCAN. r²SCAN's barrier is from single points on the deciding structures, at 520 eV with 2×2×2 k-points. HSE06's adds to each of those the change from r²SCAN to HSE06 in the 72-site cell, where both relaxed the forms and the bands. HSE06 had no search of its own. The barrier has no spin polarisation. Single points at 420 eV, with the searches' k-points, then tested the lowest form and the highest saddle against r²SCAN's triplet and, if that lay under 2.5 eV above, against a start with opposite spins. Warnings about magnetism can come from those. A charged cell has a uniform background, and no correction, which would nearly cancel in a barrier. There is no zero-point, thermal, spin–orbit or added dispersion term.", "known_errors": "Against measured barriers of interstitials, r²SCAN missed 13 in covalent semiconductors, mostly silicon, by 0.11 eV on average (at worst 0.75 too low); 5 of H, Li and He in TiO₂, SnO₂ and In₂O₃ by 0.42 eV on average (at worst 1.15 too low); and 10 loosely measured ones, most in nitrides, by 0.43 eV on average (at worst 1.15 too low). HSE06 did about as well. None was of a halogen or in HfO₂, ZrO₂ or Al₂O₃, and a measured barrier can include trapping or be along a harder direction. The search can miss a lower form or path. A second one, with other random starts and twice the effort, moved 3 of 97 barriers by over 0.1 eV. VASP, on the same structures, came within 0.02 eV of 18 r²SCAN barriers of closed-shell defects in hosts with a gap, on average, and 0.11 at worst.", "migration_barrier_eV": {"r2SCAN": 0.07, "HSE06": 0.03}, "r2SCAN_barrier_is_for_travel": "along [0 0 1]", "directions": {"about": "These are r²SCAN's as relaxed, and those by extent count from form A. Directions and planes are in the conventional cell, and stand for their equivalents, which together may span more dimensions than one path does. All but the lowest had a lighter search, and so are upper bounds.", "r2SCAN_barriers_by_extent_of_travel_eV": {"along [0 0 1]": 0.06, "in all three dimensions": 1.44}}, "path": {"about": "Structures and energies here are r²SCAN's as relaxed, before the final single points, and energies count from form A. A letter stands for all of a form's copies by symmetry, and a hop may be taken either way. Up to five of the lowest forms are listed, with those on the path. Other atoms than those named may lie well off their sites.", "forms": {"A": {"r2SCAN_energy_eV": 0.0, "is": "Cu between the sites. Nearest to the guest are 2 O at 1.88 Å and 2 O at 2.26 Å."}}, "hops": [{"hop": 1, "between": ["A", "A"], "largest_moves": "Cu by 1.3 Å", "r2SCAN_energies_along_it_eV": [-0.01, 0.02, 0.06, 0.02, 0.0], "is_the_highest": true}], "a_sequence_of_hops_that_repeats": [1], "at_the_highest_saddle": "Nearest to the guest are 4 O at 2.01 Å."}, "r2SCAN_as_relaxed_by_sites_in_the_supercell_eV": {"72": 0.06, "270": 0.06, "72, for the larger cell's form and saddle": 0.04}, "structures": {"about": "The cells are the host's r²SCAN ones. The atoms are those within 4.5 Å of the guest, in Å from it, as r²SCAN relaxed them. The saddle needn't lie beside the lowest form.", "space_group": "P4_2/mnm (136)", "conventional_cell_ang": [[4.76, 0.0, 0.0], [0.0, 4.76, 0.0], [0.0, 0.0, 3.2]], "supercell_ang": [[14.28, 0.0, 0.0], [0.0, 14.28, 0.0], [0.0, 0.0, 16.002]], "lowest_form": ["Cu 0.00 0.00 0.00", "O -1.02 -1.57 0.15", "O 1.02 1.57 0.15", "O -1.48 0.95 -1.41", "O 1.48 -0.95 -1.41", "O 1.48 -0.94 1.74", "O -1.48 0.94 1.74", "Sn -2.57 0.01 0.18", "Sn 2.57 -0.01 0.18", "Sn 0.02 -2.49 -1.47", "Sn -0.02 2.49 -1.47", "Sn 0.02 -2.44 1.79", "Sn -0.02 2.44 1.79", "O 0.93 -3.32 0.17", "O -0.93 3.32 0.17", "O -0.91 -1.46 -3.01", "O 0.91 1.46 -3.01", "O -3.33 -0.92 -1.45", "O 3.33 0.92 -1.45", "O -0.91 -1.45 3.35", "O 0.91 1.45 3.35", "Sn -2.37 0.01 -3.04", "Sn 2.38 -0.01 -3.04", "O -3.34 -0.93 1.79", "O 3.34 0.93 1.79", "Sn 2.37 -0.01 3.37", "Sn -2.38 0.01 3.38", "O -3.90 1.49 0.17", "O 3.90 -1.49 0.17", "O -1.46 -3.87 -1.44", "O 1.46 3.88 -1.44", "O -1.45 -3.86 1.77", "O 1.45 3.86 1.77"], "highest_saddle": ["Cu 0.00 0.00 0.00", "O 1.01 1.54 0.80", "O -1.01 -1.54 0.80", "O 1.54 -1.01 -0.81", "O -1.54 1.01 -0.81", "Sn 2.52 0.01 0.83", "Sn -2.53 -0.01 0.83", "Sn 0.00 -2.53 -0.84", "Sn -0.01 2.53 -0.84", "O 1.46 -0.91 2.36", "O -1.46 0.91 2.36", "O 0.91 1.46 -2.37", "O -0.91 -1.46 -2.37", "Sn 0.00 -2.40 2.41", "Sn -0.01 2.40 2.41", "Sn 2.40 0.01 -2.42", "Sn -2.40 -0.01 -2.42", "O 0.92 -3.32 0.80", "O 3.32 0.93 -0.81", "O -0.93 3.32 0.80", "O -3.32 -0.93 -0.81", "O 3.34 0.93 2.43", "O 3.89 -1.47 0.80", "O -3.34 -0.93 2.43", "O 1.47 3.89 -0.81", "O -3.89 1.47 0.80", "O -1.47 -3.89 -0.81", "O 0.93 -3.34 -2.44", "O -0.93 3.34 -2.44", "O 0.91 1.45 3.99", "O -0.92 -1.45 3.99", "O 1.45 -0.92 -4.00", "O -1.45 0.92 -4.00"]}, "warnings_in_any_run_including_those_set_aside": {"cutoff_below_recommended": "The cutoff of 420 eV is below the recommended 500 eV.", "barrier_in_doubt": "The path is highest at an end point, so it has no barrier, to the accuracy of force_tolerance.", "neb_end_point": "The last end point is at least 0.005 eV higher than another geometry on the same side of the energy maximum, so the barrier from this end point is underestimated.", "lost_moment": "An atom or the cell lost its initial magnetic moment."}, "run_times": ["a first look at one charge, with several r²SCAN relaxations side by side, in our DFT code (73 atoms): 148 s on 16 vCPUs (AMD EPYC).", "a stretch of the search, which is many r²SCAN relaxations and elastic bands, in our DFT code, 2 runs (73 to 271 atoms): 2,986 to 3,584 s each on 16 vCPUs (AMD EPYC).", "r²SCAN single point, in our DFT code, 2 runs (73 atoms): 13 to 15 s each on 16 vCPUs (AMD EPYC).", "r²SCAN single point, at the higher cutoff and on the finer mesh, in our DFT code, 2 runs (271 atoms): 431 to 450 s each on 16 vCPUs (AMD EPYC).", "relaxations in r²SCAN and then in HSE06, in our DFT code (73 atoms): 98 s on 16 vCPUs (AMD EPYC).", "elastic bands in r²SCAN and then in HSE06, with their ends' relaxations, in our DFT code (73 atoms): 253 s on 16 vCPUs (AMD EPYC).", "HSE06 single point, in our DFT code (73 atoms): 47 s on 16 vCPUs (AMD EPYC).", "r²SCAN single points that test a closed shell against spin-polarised states, in our DFT code (271 atoms): 805 s on 16 vCPUs (AMD EPYC).", "r²SCAN and HSE06 single points that test a closed shell against spin-polarised states, in our DFT code, 2 runs (73 atoms): 256 to 279 s each on 16 vCPUs (AMD EPYC)."]}